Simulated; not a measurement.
{"formula": "Na2CaFeCl6", "space_group": "P1", "property": "refractive index and optical absorption", "method": {"name": "r²SCAN+U by independent particles, moved to HSE06's gap, without excitons, local fields, phonons or spin–orbit coupling", "program": "dft", "known_error": "We have no test on magnets, and in our tests on 54 other crystals with direct gaps over 1.2 eV, it missed the refractive index measured below the gap by 3% on average."}, "notes": ["In a magnet one shift for all transitions is crude, and those within an ion's own shell, which colour many such crystals, are missing.", "The onsets share the error of HSE06's gap. In our tests on 44 magnetic insulators of 3d metals, HSE06 missed the measured gap, mostly an edge of absorption, by 0.7 eV on average, and was usually too wide.", "Coordinates of k are in the reciprocal axes of the conventional cell.", "The remaining notes are on the crystal's structure and ground state.", "In our tests on five chlorides and bromides, the gap in r²SCAN with a U was up to 1.5 eV too narrow.", "r²SCAN+U can choose the wrong magnetic order, or give one to a crystal that really has none.", "With a U, an order of the d orbitals can distort a crystal far more than it really does."], "caution": "The crystal's structure or ground state is in some doubt; see the notes after the results.", "structure": {"cell": {"a": 6.77, "b": 6.812, "c": 7.173, "alpha": 90.6, "beta": 117.66, "gamma": 119.72}, "sites": [["Na", "1a", 0, 0, 0], ["Na", "1a", 0.0101, 0.5081, 0.5097], ["Ca", "1a", 0.4093, 0.7043, 0.1117], ["Fe", "1a", 0.4037, 0.2006, 0.6033], ["Cl", "1a", 0.2538, 0.4192, 0.3413], ["Cl", "1a", 0.2621, 0.3119, 0.8217], ["Cl", "1a", 0.5112, 0.9451, 0.8253], ["Cl", "1a", 0.5131, 0.0951, 0.346], ["Cl", "1a", 0.8829, 0.5654, 0.8263], ["Cl", "1a", 0.925, 0.8326, 0.3407]], "relaxed_in": "r²SCAN+U (U = 2.5 eV on Fe)", "starting_structure": "a calculated one from the Alexandria database"}, "values": {"refractive_index_at_long_wavelengths": 1.69, "electronic_permittivity": 2.85, "refractive_index_at_589_nm": 1.71, "refractive_index_at_589_nm_by_polarisation": {"at 63° from c": 1.71, "at 30° from b": 1.71, "at 23° from a": 1.72}, "birefringence_at_long_wavelengths": 0.009, "birefringence_at_589_nm": 0.011, "abbe_number": 40, "onset_of_direct_absorption_at_1_per_μm_eV": 5.28, "onset_above_band_gap_eV": 1.3, "onset_of_direct_absorption_at_10_per_μm_eV": 5.52, "direct_absorption_at_589_nm_per_μm": 0, "efficiency_of_an_ideal_solar_cell_0.5_μm_thick_by_direct_absorption_percent": 0.0}, "ground_state": {"method": "r²SCAN+U", "program": "dft", "energy_above_hull_meV_per_atom": 25, "magnetic_order": "ferromagnetic", "kind_of_order_is_decided_in_this_method": false}, "notes_on_the_results": {"notes": ["Every transition is moved up by 0.66 eV, which makes the least direct gap 4.02 eV, as in HSE06. The band gap in HSE06 is 3.98 eV, and without phonons nothing is absorbed between the two.", "The transition across r²SCAN+U's least direct gap, at the zone-boundary point k = (0, 0.5, −0.5), is forbidden or nearly so: its Kane energy 2|p|²/m is under 0.01 eV. No transition at that point up to 3.0 eV higher has a mean Kane energy of 1 eV.", "Direct absorption that is under 1 per μm, but can still matter in a thick piece, begins at the least direct gap of 4.02 eV.", "The polarisations' onsets lie close together: their spread, from where one reaches 1 per μm to where all do, is 0.07 eV.", "Up to 11 eV, the mean ε₂, smoothed by 0.1 eV, has peaks of 0.84 at 5.7 eV and 3.9 at 9.2 eV.", "The remaining notes are on the crystal's structure and ground state.", "The crystal's relaxation began in space group R3 with 10 atoms in the primitive cell, and didn't keep that symmetry.", "The magnetic order is undecided, since the lowest states are too close to rank with confidence.", "The gap depends on the order: in r²SCAN+U and on the same k-points, another state, with opposed spins and no net moment, has a gap that is 0.06 eV wider."]}, "run_times": {"this_property": ["HSE06 single point with band energies (10 atoms, 3×3×3 k-mesh, bands at 7 k-points, spin-polarised): 82 s on 16 vCPUs (Intel Xeon).", "r²SCAN+U single point with independent-particle optics (10 atoms, 192 k-points, 100 bands, k·p interpolation between the k-points, spin-polarised): 66 s on 16 vCPUs (Intel Xeon).", "r²SCAN+U single point with independent-particle optics (10 atoms, 192 k-points, 1 k-point for the optics, 31 empty bands, spin-polarised): 4.1 min on 16 vCPUs (Intel Xeon).", "Together these used 1.7 vCPU-hours."]}}